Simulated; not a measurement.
{"material": "amorphous SiO₂/largely crystalline HfO₂ with an oxide layer of Tc, at 10.9×10¹⁴ cations/cm²", "family": "thinner and thicker dipole layers between amorphous silica and largely crystalline hafnia", "design": {"dopant": "Tc", "codopant": null, "share": 50, "cations": 12}, "added_cations_1e14_per_cm2": {"Tc": 10.88}, "method": "Learned potentials made this structure. NEP89 quenched the two films, and PET-MAD relaxed them, and then, with every mass set to 25 u, melted the middle of the stack at 5000 K, held it at 3200 K for 4.5 ps, cooled it to 1400 K in 9 ps and then to 100 K, and relaxed it. r²SCAN at 500 eV (PAW, Γ point, dipole correction) then relaxed it for up to 12 steps, towards 0.12 eV/Å. Atoms tagged 0 stayed where the potentials put them, and those tagged 2 moved as one body. The undoped stacks' and crystalline oxides' values were calculated beforehand in the DFT code, with the same PAW files. A threshold shift is the vacuum step of a blank, which is the same stack with a layer of HfO₂, less this stack's. In trials with Tc alone, at eight cations a cell, no chain of bonds joined the silica to the hafnia in 8 of 11 cells. The shift of such a cell is that of two separate faces with the oxide between them, and not of a bonded gate stack. The blank's layer has as many cations as this one. What HSE06 adds to the blank is taken from a blank with eight. No cell was tested for whether bonds still join the silica to the hafnia.", "check_against_measurements": "At this dose the method failed its check. With La, Al and Y, mean shifts from the blank were 0.37 V off, where predicting no shift gives 0.29, though the three came out in the measured order. From the stack with no layer, which wasn't the check's zero, they were 0.20 V off. The measured values were interpolated or scaled from other doses, and the other elements and quantities are unchecked at this one. No measured shift was compared for Tc.", "limits": "There is no silicon channel, gate metal or fixed charge, and the layer was put at the interface by hand. The potentials have no explicit long-range electrostatics. PET-MAD's energies favour large dipoles more than r²SCAN's do, so it probably exaggerates differences between layers. The slab's free faces can set its gap. The melt's height is fixed by an assumed volume for each oxide, which the added thickness mostly repeats.", "note": "This is one small glass. Its step scatters from glass to glass by 0.6 to 1.2 V, depending on the layer, so only the mean of many is a prediction. A state's shares are as the DFT code divides it among the atoms, and another division would give other shares.", "zero_of_the_shifts": "The blank only adds HfO₂ to HfO₂, which should shift nothing, yet its vacuum step lies 0.41 ± 0.05 V from that of the stack with no layer, for an unknown cause. So the zero of these shifts is unsure by about that much, and those from the blank were mostly more negative than the measured ones.", "left_out_of_the_mean_because": "the gap was under 0.2 eV", "r2SCAN": {"vacuum_step_hafnia_less_silica_eV": -1.816, "slab_gap_eV": 0.053, "highest_filled_state_shares": {"O": 0.96, "Si": 0.02, "Hf": 0.0, "Tc": 0.02}, "lowest_empty_state_shares": {"O": 0.46, "Si": 0.0, "Hf": 0.04, "Tc": 0.5}, "threshold_shift_V": 0.252, "largest_force_left_eV_per_angstrom": 0.601, "dopants": {"Tc": {"effective_coordination_number": 3.88, "oxygen_bond_angstrom": 1.723, "share_of_its_oxygens_on_Si": 0.08, "share_of_its_oxygens_on_Hf": 0.33}}, "Si_O_Si_bridges": 46, "oxygens_on_one_Si": 4, "O_O_bonds": 0}, "structure_from_the_learned_potentials": {"cell_angstrom": [10.5, 10.5, 35.0], "elements": "O O O O O O Si O O O O O Si Si O O Si O O Si O O Si Si O O O Si O Si Si O O O O O Si O O O Si O O Si Si Si O Si Si Si Si Si O O Si Si O O O O O Si O O Si O O O O O O O Hf O Hf Hf O Hf Hf Hf O Hf O O O O O O O Hf Hf O Hf Hf O O O O Hf O O O Hf O O O O Hf O O O O O Hf O O O Hf Hf Hf O Hf O O O Hf Hf O O O O O O O O O O Hf Hf O O O Hf O Tc O O O O O O Tc Tc O Tc O O O O O O O O O Tc O O Tc O O O O O O O Tc O O Tc O O O O O O O O Tc O Tc O O O Tc O Tc O O", "tags": "110111010000111101000011111101010110011010100010111110011111100110000001211121212222122121212111212211212112111221112111122221221122122221211122111111111111111111111111111111111111111111111111111111", "positions_angstrom": [[8.401, 3.857, 13.158], [3.74, 9.744, 13.163], [5.738, 10.232, 6.155], [6.267, 9.806, 12.54], [3.231, 5.722, 13.364], [7.578, 2.396, 8.919], [6.43, 6.566, 7.384], [1.575, 6.055, 11.342], [1.25, 0.537, 7.268], [0.655, 1.933, 5.148], [3.642, 8.702, 6.593], [6.142, 5.999, 8.905], [4.315, 4.954, 12.345], [5.153, 6.878, 9.885], [10.044, 1.35, 8.958], [6.482, 0.386, 10.205], [0.728, 7.141, 7.784], [2.26, 1.909, 9.283], [9.621, 7.134, 5.238], [8.644, 1.46, 8.123], [10.139, 5.967, 7.542], [3.02, 0.403, 5.475], [5.225, 9.679, 13.768], [0.218, 1.179, 12.662], [8.159, 9.022, 11.015], [9.746, 10.402, 12.58], [10.32, 7.885, 11.756], [1.976, 5.021, 12.513], [0.461, 9.756, 5.043], [6.613, 9.512, 10.998], [0.999, 1.764, 8.305], [3.076, 3.935, 11.86], [2.16, 6.698, 7.132], [0.908, 7.489, 9.342], [6.832, 2.815, 11.332], [4.944, 6.432, 6.669], [1.363, 0.512, 5.652], [5.674, 4.403, 13.007], [3.772, 8.787, 16.068], [7.773, 0.113, 7.896], [3.734, 1.215, 9.386], [8.379, 9.39, 5.726], [0.049, 1.462, 21.504], [7.14, 9.61, 6.783], [4.124, 10.233, 6.533], [3.674, 7.267, 7.304], [4.919, 2.311, 9.563], [10.28, 2.947, 6.133], [1.163, 7.536, 10.923], [9.238, 8.958, 12.192], [2.822, 10.079, 11.878], [6.861, 3.237, 12.897], [0.581, 4.526, 13.179], [0.056, 8.493, 7.189], [9.87, 8.713, 5.736], [6.459, 2.0, 10.018], [1.698, 0.632, 12.366], [2.218, 8.694, 11.306], [6.783, 5.021, 20.454], [5.589, 0.04, 15.02], [10.246, 2.439, 11.696], [9.252, 5.818, 6.186], [8.962, 2.128, 6.671], [5.766, 8.275, 10.429], [9.942, 3.354, 13.063], [9.746, 4.379, 5.542], [3.961, 7.389, 8.899], [6.796, 8.162, 7.447], [7.65, 5.815, 6.591], [4.055, 0.388, 8.026], [0.745, 3.134, 7.448], [3.692, 0.241, 10.683], [5.152, 6.701, 28.427], [9.149, 4.539, 25.729], [4.016, 2.943, 22.47], [4.4, 10.305, 20.709], [5.152, 2.817, 29.9], [6.827, 8.382, 25.807], [3.402, 4.113, 29.53], [0.023, 2.971, 25.706], [1.652, 2.818, 29.903], [6.903, 9.364, 29.528], [10.402, 0.334, 28.142], [6.902, 2.864, 27.946], [5.037, 4.176, 26.004], [5.154, 8.07, 29.898], [5.152, 0.01, 29.952], [3.233, 4.42, 24.186], [3.4, 2.863, 27.946], [8.492, 0.462, 24.433], [3.402, 9.364, 29.528], [5.186, 6.95, 26.286], [6.9, 4.114, 29.53], [6.787, 2.962, 25.884], [1.644, 9.324, 25.645], [10.331, 6.826, 24.54], [3.402, 0.336, 28.139], [1.623, 1.774, 26.259], [8.65, 6.7, 28.428], [10.406, 8.114, 27.942], [1.661, 1.144, 23.468], [6.827, 1.729, 24.316], [10.402, 9.361, 29.529], [3.414, 9.686, 24.161], [3.403, 5.586, 28.141], [8.544, 7.014, 26.256], [5.204, 1.646, 26.316], [1.652, 6.7, 28.426], [8.657, 1.808, 26.212], [6.908, 6.929, 24.334], [1.596, 4.338, 26.141], [8.652, 8.069, 29.899], [8.652, 0.01, 29.957], [5.079, 5.49, 24.46], [3.818, 2.02, 24.28], [0.606, 4.012, 23.927], [10.403, 2.861, 27.948], [5.158, 0.453, 24.504], [10.292, 8.329, 25.855], [3.245, 3.112, 25.87], [3.487, 6.901, 24.349], [5.153, 1.45, 28.428], [3.403, 8.113, 27.944], [1.652, 5.259, 29.954], [5.152, 5.26, 29.955], [1.671, 5.73, 24.601], [1.652, 1.45, 28.43], [8.653, 2.819, 29.903], [4.913, 2.729, 20.588], [6.802, 9.718, 24.203], [8.648, 5.259, 29.956], [6.901, 5.586, 28.141], [1.712, 6.974, 26.306], [6.906, 8.114, 27.943], [1.652, 8.068, 29.897], [6.904, 0.338, 28.14], [1.653, 0.009, 29.956], [3.482, 8.24, 25.841], [10.401, 4.114, 29.532], [7.257, 7.957, 21.808], [7.285, 2.79, 18.994], [4.766, 0.83, 22.401], [8.654, 1.451, 28.431], [10.4, 5.586, 28.142], [4.667, 8.384, 17.446], [8.565, 8.395, 13.644], [0.352, 0.098, 18.772], [5.088, 9.498, 26.019], [5.513, 1.092, 17.296], [0.783, 7.398, 14.745], [8.561, 10.384, 22.338], [1.638, 1.185, 18.817], [8.878, 5.816, 17.582], [7.131, 6.531, 12.321], [0.355, 2.91, 22.315], [4.253, 6.823, 17.921], [7.218, 2.738, 16.183], [2.754, 0.815, 20.244], [8.593, 9.534, 25.969], [9.807, 2.048, 23.898], [4.313, 9.473, 18.836], [8.853, 5.603, 23.017], [9.977, 4.0, 21.436], [1.739, 6.408, 22.461], [7.826, 9.372, 21.117], [2.066, 3.248, 21.872], [7.013, 4.591, 24.692], [6.639, 3.347, 20.441], [3.661, 5.856, 20.65], [4.7, 5.946, 11.106], [9.566, 5.768, 19.112], [6.454, 10.217, 20.378], [8.955, 8.956, 19.954], [1.041, 2.754, 18.958], [10.407, 2.068, 14.018], [0.305, 8.25, 16.119], [7.56, 2.679, 21.698], [3.833, 8.518, 21.473], [1.624, 10.007, 23.801], [9.557, 4.6, 16.646], [0.047, 9.855, 15.701], [1.493, 8.133, 17.296], [5.602, 8.036, 14.19], [1.489, 9.157, 22.355], [5.266, 4.396, 22.783], [1.674, 7.495, 19.922], [4.542, 2.913, 15.578], [8.452, 5.792, 24.598], [2.485, 1.051, 17.378], [2.693, 7.11, 21.181], [9.258, 7.48, 16.797], [7.224, 5.602, 17.709], [10.327, 9.813, 24.28], [5.832, 1.855, 15.805], [6.507, 2.019, 13.824], [7.173, 7.253, 13.82], [6.313, 8.387, 17.054], [7.512, 6.093, 14.959]]}, "structure_after_r2SCAN": {"cell_angstrom": [10.5, 10.5, 35.0], "elements": "O O O O O O Si O O O O O Si Si O O Si O O Si O O Si Si O O O Si O Si Si O O O O O Si O O O Si O O Si Si Si O Si Si Si Si Si O O Si Si O O O O O Si O O Si O O O O O O O Hf O Hf Hf O Hf Hf Hf O Hf O O O O O O O Hf Hf O Hf Hf O O O O Hf O O O Hf O O O O Hf O O O O O Hf O O O Hf Hf Hf O Hf O O O Hf Hf O O O O O O O O O O Hf Hf O O O Hf O Tc O O O O O O Tc Tc O Tc O O O O O O O O O Tc O O Tc O O O O O O O Tc O O Tc O O O O O O O O Tc O Tc O O O Tc O Tc O O", "tags": "110111010000111101000011111101010110011010100010111110011111100110000001211121212222122121212111212211212112111221112111122221221122122221211122111111111111111111111111111111111111111111111111111111", "positions_angstrom": [[8.55, 3.919, 13.094], [3.787, 9.589, 13.094], [5.738, 10.232, 6.155], [6.346, 9.606, 12.637], [3.342, 5.731, 13.356], [7.584, 2.38, 8.941], [6.43, 6.566, 7.384], [1.656, 6.028, 11.338], [1.25, 0.537, 7.268], [0.655, 1.933, 5.148], [3.642, 8.702, 6.593], [6.142, 5.999, 8.905], [4.422, 4.949, 12.352], [5.164, 6.886, 9.877], [10.046, 1.344, 8.954], [6.578, 0.361, 10.34], [0.728, 7.141, 7.784], [2.274, 1.901, 9.275], [9.621, 7.134, 5.238], [8.644, 1.46, 8.123], [10.139, 5.967, 7.542], [3.02, 0.403, 5.475], [5.214, 9.716, 13.816], [0.283, 1.165, 12.628], [8.201, 8.903, 11.062], [9.767, 10.424, 12.492], [10.405, 7.853, 11.839], [2.099, 5.012, 12.512], [0.461, 9.756, 5.043], [6.673, 9.443, 11.054], [0.999, 1.764, 8.305], [3.194, 3.925, 11.868], [2.16, 6.698, 7.132], [0.868, 7.454, 9.354], [6.907, 2.787, 11.38], [4.944, 6.432, 6.669], [1.363, 0.512, 5.652], [5.784, 4.401, 13.012], [3.71, 8.991, 16.364], [7.773, 0.113, 7.896], [3.746, 1.203, 9.39], [8.379, 9.39, 5.726], [-0.194, 1.486, 21.862], [7.14, 9.61, 6.783], [4.124, 10.233, 6.533], [3.674, 7.267, 7.304], [4.964, 2.255, 9.621], [10.28, 2.947, 6.133], [1.193, 7.495, 10.918], [9.308, 8.934, 12.217], [2.858, 10.016, 11.849], [7.012, 3.29, 12.911], [0.727, 4.505, 13.204], [0.056, 8.493, 7.189], [9.87, 8.713, 5.736], [6.505, 1.963, 10.076], [1.749, 0.559, 12.393], [2.254, 8.662, 11.225], [6.596, 5.104, 20.803], [5.405, 0.291, 14.906], [10.389, 2.453, 11.663], [9.252, 5.818, 6.186], [8.962, 2.128, 6.671], [5.781, 8.285, 10.406], [10.076, 3.362, 13.03], [9.746, 4.379, 5.542], [3.961, 7.389, 8.899], [6.796, 8.162, 7.447], [7.65, 5.815, 6.591], [4.055, 0.388, 8.026], [0.745, 3.134, 7.448], [3.715, 0.222, 10.679], [4.817, 6.708, 28.82], [8.957, 4.619, 26.076], [3.863, 2.909, 22.809], [4.135, 10.179, 21.085], [4.816, 2.824, 30.293], [6.541, 8.392, 26.204], [3.066, 4.12, 29.923], [-0.284, 2.935, 26.086], [1.317, 2.824, 30.295], [6.568, 9.371, 29.92], [10.067, 0.341, 28.534], [6.566, 2.87, 28.338], [4.651, 4.144, 26.462], [4.819, 8.076, 30.291], [4.816, 0.016, 30.345], [2.938, 4.432, 24.6], [3.065, 2.869, 28.338], [8.177, 0.494, 24.805], [3.067, 9.37, 29.92], [4.913, 6.956, 26.641], [6.564, 4.12, 29.923], [6.418, 2.947, 26.293], [1.327, 9.322, 26.034], [9.931, 6.834, 24.839], [3.067, 0.342, 28.531], [1.288, 1.747, 26.648], [8.315, 6.706, 28.821], [10.07, 8.121, 28.334], [1.337, 1.152, 23.923], [6.511, 1.739, 24.701], [10.067, 9.368, 29.922], [3.092, 9.67, 24.517], [3.068, 5.593, 28.534], [8.249, 7.051, 26.695], [4.856, 1.621, 26.701], [1.316, 6.706, 28.818], [8.318, 1.872, 26.6], [6.801, 6.998, 24.63], [1.279, 4.316, 26.526], [8.317, 8.075, 30.292], [8.316, 0.017, 30.35], [4.74, 5.462, 24.939], [3.531, 2.006, 24.629], [0.323, 3.984, 24.3], [10.068, 2.868, 28.341], [4.851, 0.437, 24.85], [9.972, 8.336, 26.255], [2.918, 3.062, 26.239], [3.16, 6.894, 24.77], [4.818, 1.457, 28.82], [3.068, 8.119, 28.336], [1.316, 5.266, 30.346], [4.816, 5.266, 30.347], [1.366, 5.692, 24.98], [1.317, 1.456, 28.822], [8.318, 2.826, 30.296], [4.777, 2.826, 20.972], [6.51, 9.7, 24.587], [8.313, 5.266, 30.349], [6.565, 5.592, 28.533], [1.313, 6.961, 26.671], [6.57, 8.121, 28.335], [1.316, 8.075, 30.29], [6.569, 0.344, 28.533], [1.318, 0.016, 30.348], [3.154, 8.258, 26.226], [10.066, 4.12, 29.925], [7.532, 7.972, 21.944], [7.046, 2.924, 19.217], [4.509, 0.797, 22.751], [8.319, 1.458, 28.824], [10.064, 5.592, 28.535], [4.539, 8.471, 17.733], [8.672, 8.43, 13.709], [0.196, 0.89, 18.927], [4.771, 9.485, 26.383], [5.708, 1.324, 17.182], [1.046, 7.748, 15.356], [8.289, 10.518, 22.737], [1.729, 1.568, 19.128], [8.826, 5.961, 17.962], [6.972, 6.66, 12.539], [0.144, 2.921, 22.668], [4.09, 6.887, 18.075], [6.798, 3.462, 16.09], [2.602, 0.816, 20.592], [8.296, 9.572, 26.371], [9.518, 2.019, 24.298], [4.156, 9.466, 19.204], [8.404, 5.304, 23.42], [9.882, 4.061, 21.748], [1.426, 6.407, 22.855], [7.752, 9.532, 21.398], [1.88, 3.184, 22.297], [6.698, 4.776, 25.465], [6.492, 3.425, 20.718], [3.515, 5.608, 21.296], [4.77, 5.948, 11.112], [9.402, 5.943, 19.542], [6.204, 10.164, 20.815], [8.883, 9.512, 20.183], [1.57, 3.228, 19.397], [10.467, 2.055, 13.98], [0.281, 8.58, 16.599], [7.463, 2.709, 21.916], [3.539, 8.371, 21.835], [1.301, 9.998, 24.16], [9.516, 4.696, 17.104], [-0.245, 10.064, 16.026], [1.342, 8.794, 17.887], [5.66, 8.193, 14.532], [1.197, 9.23, 22.669], [5.135, 4.287, 23.375], [1.58, 7.144, 20.198], [4.274, 2.834, 15.392], [8.216, 5.823, 24.969], [2.641, 1.316, 17.743], [2.491, 6.908, 21.566], [9.301, 7.594, 17.152], [7.16, 5.804, 17.99], [10.015, 9.755, 24.627], [5.782, 2.156, 15.709], [6.765, 2.103, 13.931], [7.19, 7.431, 13.991], [6.202, 8.512, 17.432], [7.578, 6.273, 15.113]]}, "run_times": ["melt and quench of 2 cells with the learned potential PET-MAD, 64 runs (198 atoms): 2,517 to 8,341 s each on 4 vCPUs (AMD EPYC, Intel Xeon).", "r²SCAN relaxation, 91 runs (198 atoms): 390 to 1,770 s each on 16 vCPUs (AMD EPYC, Intel Xeon).", "HSE06 single point (198 atoms): 1,706 s on 16 vCPUs (AMD EPYC).", "r²SCAN relaxation, 2 runs (198 atoms): 1,779 to 1,845 s each on 16 vCPUs (AMD EPYC, Intel Xeon)."]}